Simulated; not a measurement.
{"formula": "TiIr2Pd", "space_group": "P4/mmm", "property": "orbital make-up of the electronic states", "method": {"name": "r²SCAN, with Löwdin's projections of the states", "program": "our DFT code", "known_error": "In our tests on 61 crystals, our DFT code and VASP agreed within 0.05 eV on a centre and 1 point on a share nine times in ten, but another choice of orbitals often changes a share by 10 to 60% of itself, and typically moves a centre by 0.1 eV, or by 0.3 for an early metal's d and 0.7 for a metal's p."}, "notes": ["Our DFT code projects the states on free atoms' orbitals, made orthogonal by Löwdin's method, and our own script averages over energy, so counts and shares are approximate.", "A shell's centre is the mean energy of the middle 80% of its filled states, over all its element's atoms, and its marks are the means around their 10% and 90% points. Its count includes its share of the bonds, so a formally empty shell has one too.", "Energies are from the Fermi level, and states are counted down to −12 eV, or −17 for Ti 3d. A shell may have gaps between its marks, so its centre is a mean and needn't be a level. Weight in a distant band can pull a mark far out, and the centre too.", "Densities of states are of both spins, and are converged to about 5%, except beside narrow peaks and in dips. Those at the Fermi level are averaged over about 0.1 eV, so beside a steep edge they take in its tail.", "The rest of the states lies in shells that aren't named, such as most elements' outer s, or in no orbital, as between the atoms. Most metals' empty p shells aren't projected on, so their neighbours' counts and shares take in part of that weight.", "These states are calculated without spin–orbit coupling, which would split Ir 5d."], "structure": {"cell": {"a": 3.892, "c": 3.792}, "sites": [["Ti", "1a", 0, 0, 0], ["Ir", "2e", 0, 0.5, 0.5], ["Pd", "1c", 0.5, 0.5, 0]], "relaxed_in": "r²SCAN", "starting_structure": "a calculated one from the Alexandria database"}, "values": {"filled_shells": {"Ti 3d": {"electrons_per_atom": 2.8, "centre_eV": -2.73, "lower_mark_eV": -5.7, "upper_mark_eV": -0.6}, "Ir 5d": {"electrons_per_atom": 7.9, "centre_eV": -3.22, "lower_mark_eV": -5.7, "upper_mark_eV": -1.0}, "Pd 4d": {"electrons_per_atom": 9.1, "centre_eV": -4.08, "lower_mark_eV": -5.9, "upper_mark_eV": -1.7}}, "states_at_the_fermi_level_per_eV_per_atom": 0.49, "mean_states_per_eV_per_atom_in_ranges_from_the_fermi_level": {"−1.5 to 0 eV": 0.85, "−0.3 to 0 eV": 0.5, "0 to 0.3 eV": 0.53, "0 to 1.5 eV": 0.65}, "shares_at_the_fermi_level_percent": {"Ir 5d": 63, "Pd 4d": 13, "Ti 3d": 13, "the rest": 11}, "states_at_the_fermi_level_per_eV_per_atom_of_its_element": {"Ti 3d": 0.25, "Ir 5d": 0.61, "Pd 4d": 0.26}}, "ground_state": {"method": "r²SCAN", "program": "our DFT code", "energy_above_hull_meV_per_atom": 81, "magnetic_order": "none"}, "notes_on_the_results": {"notes": ["Within 1.5 eV of the Fermi level the density of states, per eV and atom and averaged over about 0.1 eV, is highest (1.73) at the upper end of that range. Within 1.5 eV of the Fermi level it is lowest (0.22) at +0.90 eV."]}, "run_times": {"this_property": ["Our DFT code, r²SCAN single point with density of states (4 atoms, 9×9×9 k-mesh, 17×17×17 k-mesh for the density of states): 31 s on 4 vCPUs (Intel Xeon)."]}}